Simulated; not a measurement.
{"material": "amorphous SiO₂/largely crystalline HfO₂ with an oxide layer of Hg, at 10.9×10¹⁴ cations/cm²", "family": "thinner and thicker dipole layers between amorphous silica and largely crystalline hafnia", "design": {"dopant": "Hg", "codopant": null, "share": 50, "cations": 12}, "added_cations_1e14_per_cm2": {"Hg": 10.88}, "method": "Learned potentials made this structure. NEP89 quenched the two films, and PET-MAD relaxed them, and then, with every mass set to 25 u, melted the middle of the stack at 5000 K, held it at 3200 K for 4.5 ps, cooled it to 1400 K in 9 ps and then to 100 K, and relaxed it. r²SCAN at 500 eV (PAW, Γ point, dipole correction) then relaxed it for up to 12 steps, towards 0.12 eV/Å. Atoms tagged 0 stayed where the potentials put them, and those tagged 2 moved as one body. The undoped stacks' and crystalline oxides' values were calculated beforehand in the DFT code, with the same PAW files. A threshold shift is the vacuum step of a blank, which is the same stack with a layer of HfO₂, less this stack's. The blank's layer has as many cations as this one. What HSE06 adds to the blank is taken from a blank with eight. No cell was tested for whether bonds still join the silica to the hafnia.", "check_against_measurements": "At this dose the method failed its check. With La, Al and Y, mean shifts from the blank were 0.37 V off, where predicting no shift gives 0.29, though the three came out in the measured order. From the stack with no layer, which wasn't the check's zero, they were 0.20 V off. The measured values were interpolated or scaled from other doses, and the other elements and quantities are unchecked at this one. No measured shift was compared for Hg.", "limits": "There is no silicon channel, gate metal or fixed charge, and the layer was put at the interface by hand. The potentials have no explicit long-range electrostatics. PET-MAD's energies favour large dipoles more than r²SCAN's do, so it probably exaggerates differences between layers. The slab's free faces can set its gap. The melt's height is fixed by an assumed volume for each oxide, which the added thickness mostly repeats.", "note": "This is one small glass. Its step scatters from glass to glass by 0.6 to 1.2 V, depending on the layer, so only the mean of many is a prediction. A state's shares are as the DFT code divides it among the atoms, and another division would give other shares.", "zero_of_the_shifts": "The blank only adds HfO₂ to HfO₂, which should shift nothing, yet its vacuum step lies 0.41 ± 0.05 V from that of the stack with no layer, for an unknown cause. So the zero of these shifts is unsure by about that much, and those from the blank were mostly more negative than the measured ones.", "left_out_of_the_mean_because": "the gap was under 0.2 eV", "r2SCAN": {"vacuum_step_hafnia_less_silica_eV": -0.704, "slab_gap_eV": 0.045, "highest_filled_state_shares": {"O": 0.92, "Si": 0.0, "Hf": 0.02, "Hg": 0.06}, "lowest_empty_state_shares": {"O": 0.96, "Si": 0.0, "Hf": 0.01, "Hg": 0.03}, "threshold_shift_V": -0.533, "largest_force_left_eV_per_angstrom": 0.26, "dopants": {"Hg": {"effective_coordination_number": 2.04, "oxygen_bond_angstrom": 2.123, "share_of_its_oxygens_on_Si": 0.5, "share_of_its_oxygens_on_Hf": 0.4}}, "Si_O_Si_bridges": 42, "oxygens_on_one_Si": 12, "O_O_bonds": 1}, "structure_from_the_learned_potentials": {"cell_angstrom": [10.5, 10.5, 30.0], "elements": "O Si O O Si Si O O O O O Si O Si O Si O O Si O O O O Si Si O Si O Si O Si O O O Si Si O O Si O O O Si O Si O Si Si Si O O O Si Si O O O Si O O O O O O O Si O O O O O O O O O Hf Hf O O O O O O O O Hf O O O O O O O Hf O O O O O O Hf Hf O O O O Hf O Hf Hf O O O Hf Hf O O O O Hf O O O Hf O Hf O O O Hf Hf Hf O Hf O Hf O Hf Hf Hf Hf O O Hf Hg O Hg O Hg Hg Hg O Hg O O O O O Hg Hg O Hg O O Hg O Hg Hg", "tags": "100000110010011000101101101111001010101110010001001100001110001000001010212211122222122112221212211112211111122111121221112122222222221111221111111111111111111111111111", "positions_angstrom": [[8.334, 9.401, 9.586], [5.124, 1.172, 6.167], [5.323, 3.706, 8.505], [8.865, 1.651, 5.87], [7.66, 2.62, 6.389], [10.136, 1.412, 6.84], [2.485, 0.87, 12.631], [3.935, 0.536, 10.218], [8.237, 4.099, 6.136], [4.528, 6.225, 8.511], [0.089, 1.823, 12.534], [8.641, 9.618, 7.997], [7.549, 8.554, 5.145], [3.793, 1.285, 13.577], [2.179, 3.327, 11.897], [0.167, 6.698, 8.531], [8.772, 8.165, 7.295], [3.753, 8.69, 8.972], [2.945, 10.065, 9.378], [9.89, 0.076, 7.718], [9.124, 2.339, 10.38], [3.854, 0.149, 14.717], [0.75, 8.021, 7.735], [1.524, 1.852, 11.79], [9.059, 1.97, 11.984], [2.434, 0.303, 8.031], [7.165, 8.728, 10.515], [7.688, 7.825, 11.764], [1.933, 4.496, 10.812], [3.209, 4.38, 9.832], [5.025, 7.752, 8.555], [9.002, 6.321, 5.326], [5.077, 1.203, 12.547], [10.246, 2.674, 7.868], [6.601, 3.524, 16.66], [6.013, 2.256, 8.702], [8.749, 5.606, 13.732], [3.163, 4.462, 7.107], [10.48, 2.679, 9.534], [1.891, 5.847, 11.698], [6.114, 9.819, 11.056], [3.552, 1.296, 5.787], [1.809, 5.321, 6.805], [8.364, 0.546, 12.298], [9.44, 5.14, 6.355], [1.423, 5.681, 8.358], [2.34, 0.419, 6.421], [8.614, 3.988, 14.224], [8.935, 7.883, 5.686], [7.305, 10.165, 7.272], [1.751, 9.595, 10.359], [7.328, 2.391, 17.583], [4.047, 4.688, 8.499], [1.264, 8.144, 6.186], [5.156, 1.198, 7.805], [0.493, 4.634, 6.085], [6.251, 7.745, 9.595], [5.313, 0.702, 11.046], [1.148, 1.686, 10.168], [9.471, 5.82, 7.832], [0.996, 1.225, 6.015], [10.416, 8.448, 5.282], [3.847, 7.498, 15.228], [2.024, 6.709, 5.939], [6.22, 2.295, 5.677], [6.49, 9.203, 6.224], [7.465, 2.416, 7.993], [5.609, 8.139, 7.079], [10.249, 7.074, 10.035], [2.268, 9.375, 5.898], [0.484, 4.142, 10.09], [5.518, 10.246, 5.489], [4.341, 5.168, 24.805], [2.93, 5.226, 20.798], [6.825, 10.417, 23.037], [8.3, 3.417, 24.424], [9.287, 6.855, 20.641], [5.476, 8.641, 21.118], [10.219, 2.304, 18.921], [1.576, 3.414, 23.038], [4.343, 8.666, 24.802], [6.822, 3.418, 23.042], [9.548, 3.426, 22.837], [4.344, 1.667, 24.802], [6.675, 4.953, 17.427], [5.71, 5.168, 23.332], [4.301, 10.419, 22.845], [8.142, 4.904, 20.627], [3.692, 2.803, 14.096], [1.576, 6.914, 23.041], [1.901, 1.662, 24.852], [9.595, 1.669, 24.79], [7.807, 6.982, 19.179], [0.462, 5.164, 23.324], [0.175, 8.676, 21.274], [7.155, 8.668, 24.853], [1.9, 5.162, 24.854], [1.496, 2.118, 16.374], [10.074, 4.693, 18.842], [5.447, 1.636, 21.197], [1.466, 1.498, 19.431], [0.465, 8.663, 23.321], [4.297, 6.919, 22.846], [5.431, 5.303, 21.176], [0.188, 7.149, 19.235], [0.256, 1.626, 21.212], [6.642, 1.621, 19.358], [8.169, 1.798, 20.637], [6.672, 8.715, 19.426], [0.466, 1.663, 23.321], [7.156, 1.666, 24.852], [5.442, 10.49, 19.235], [8.208, 8.718, 20.879], [9.302, 10.453, 20.644], [3.96, 3.404, 20.731], [1.901, 8.665, 24.852], [2.94, 1.634, 20.961], [6.824, 6.917, 23.042], [1.578, 10.415, 23.035], [1.499, 5.381, 19.223], [5.109, 2.974, 16.373], [1.779, 1.2, 17.208], [9.594, 5.169, 24.798], [9.597, 3.413, 20.526], [9.596, 8.666, 24.793], [8.301, 6.915, 24.425], [4.296, 3.422, 22.847], [9.548, 6.918, 22.836], [7.154, 5.167, 24.855], [3.046, 3.413, 24.431], [8.302, 10.416, 24.422], [5.713, 1.666, 23.33], [9.551, 10.418, 22.836], [3.048, 10.413, 24.428], [0.178, 10.199, 19.207], [6.584, 5.295, 19.417], [5.263, 6.933, 19.096], [4.015, 6.947, 20.776], [3.048, 6.913, 24.431], [5.714, 8.668, 23.33], [4.08, 10.444, 20.756], [7.981, 10.312, 18.929], [0.227, 5.158, 21.162], [1.487, 8.702, 19.743], [10.053, 3.849, 16.981], [8.372, 3.208, 12.797], [8.727, 9.068, 17.162], [0.269, 8.047, 13.49], [3.458, 4.042, 16.7], [2.061, 7.916, 14.482], [4.26, 7.084, 17.191], [2.93, 8.678, 21.183], [9.596, 6.186, 11.826], [7.305, 3.795, 15.17], [9.942, 3.523, 14.981], [2.358, 3.371, 19.266], [1.959, 5.251, 17.241], [6.158, 1.837, 10.24], [9.132, 7.249, 15.311], [9.667, 9.638, 12.894], [5.497, 3.415, 19.368], [5.172, 9.925, 16.044], [2.702, 10.297, 19.207], [2.693, 7.144, 19.125], [4.802, 4.311, 13.288], [6.309, 8.8, 17.274], [1.952, 7.75, 11.052], [6.235, 6.283, 12.428]]}, "structure_after_r2SCAN": {"cell_angstrom": [10.5, 10.5, 30.0], "elements": "O Si O O Si Si O O O O O Si O Si O Si O O Si O O O O Si Si O Si O Si O Si O O O Si Si O O Si O O O Si O Si O Si Si Si O O O Si Si O O O Si O O O O O O O Si O O O O O O O O O Hf Hf O O O O O O O O Hf O O O O O O O Hf O O O O O O Hf Hf O O O O Hf O Hf Hf O O O Hf Hf O O O O Hf O O O Hf O Hf O O O Hf Hf Hf O Hf O Hf O Hf Hf Hf Hf O O Hf Hg O Hg O Hg Hg Hg O Hg O O O O O Hg Hg O Hg O O Hg O Hg Hg", "tags": "100000110010011000101101101111001010101110010001001100001110001000001010212211122222122112221212211112211111122111121221112122222222221111221111111111111111111111111111", "positions_angstrom": [[8.33, 9.426, 9.586], [5.124, 1.172, 6.167], [5.323, 3.706, 8.505], [8.865, 1.651, 5.87], [7.66, 2.62, 6.389], [10.136, 1.412, 6.84], [2.458, 0.882, 12.6], [3.919, 0.56, 10.205], [8.237, 4.099, 6.136], [4.528, 6.225, 8.511], [0.037, 1.78, 12.468], [8.641, 9.618, 7.997], [7.549, 8.554, 5.145], [3.75, 1.363, 13.524], [2.096, 3.339, 11.884], [0.167, 6.698, 8.531], [8.772, 8.165, 7.295], [3.753, 8.69, 8.972], [2.948, 10.069, 9.374], [9.89, 0.076, 7.718], [9.12, 2.207, 10.28], [3.831, 0.313, 14.738], [0.75, 8.021, 7.735], [1.486, 1.85, 11.76], [9.017, 1.911, 11.888], [2.434, 0.303, 8.031], [7.151, 8.761, 10.506], [7.672, 7.883, 11.762], [1.9, 4.484, 10.771], [3.188, 4.338, 9.809], [5.025, 7.752, 8.555], [9.002, 6.321, 5.326], [5.053, 1.233, 12.532], [10.246, 2.674, 7.868], [6.49, 3.799, 16.304], [6.013, 2.256, 8.702], [8.692, 5.64, 13.557], [3.163, 4.462, 7.107], [10.478, 2.653, 9.511], [1.894, 5.85, 11.627], [6.076, 9.829, 11.042], [3.552, 1.296, 5.787], [1.809, 5.321, 6.805], [8.325, 0.513, 12.305], [9.44, 5.14, 6.355], [1.423, 5.681, 8.358], [2.34, 0.419, 6.421], [8.486, 4.027, 13.944], [8.935, 7.883, 5.686], [7.305, 10.165, 7.272], [1.752, 9.598, 10.348], [7.285, 2.692, 17.181], [4.047, 4.688, 8.499], [1.264, 8.144, 6.186], [5.156, 1.198, 7.805], [0.493, 4.634, 6.085], [6.254, 7.763, 9.585], [5.293, 0.719, 11.037], [1.168, 1.688, 10.131], [9.471, 5.82, 7.832], [0.996, 1.225, 6.015], [10.416, 8.448, 5.282], [3.971, 7.276, 14.696], [2.024, 6.709, 5.939], [6.22, 2.295, 5.677], [6.49, 9.203, 6.224], [7.465, 2.416, 7.993], [5.609, 8.139, 7.079], [10.248, 7.098, 10.017], [2.268, 9.375, 5.898], [0.438, 4.129, 10.068], [5.518, 10.246, 5.489], [4.359, 5.516, 24.292], [2.938, 5.557, 20.262], [6.843, 10.764, 22.525], [8.318, 3.765, 23.911], [9.295, 7.171, 20.164], [5.48, 8.978, 20.603], [10.189, 2.65, 18.444], [1.594, 3.761, 22.526], [4.361, 9.013, 24.289], [6.84, 3.766, 22.529], [9.566, 3.773, 22.324], [4.362, 2.014, 24.289], [6.69, 5.276, 16.956], [5.728, 5.516, 22.819], [4.319, 10.767, 22.332], [8.142, 5.234, 20.195], [3.603, 2.899, 13.961], [1.594, 7.261, 22.528], [1.919, 2.009, 24.339], [9.613, 2.017, 24.278], [7.823, 7.286, 18.733], [0.48, 5.512, 22.811], [0.217, 9.086, 20.736], [7.173, 9.016, 24.34], [1.918, 5.509, 24.341], [1.556, 2.266, 15.694], [10.002, 5.058, 18.401], [5.443, 1.94, 20.687], [1.468, 1.873, 18.92], [0.483, 9.011, 22.808], [4.315, 7.267, 22.333], [5.435, 5.687, 20.668], [0.168, 7.496, 18.726], [0.287, 1.914, 20.671], [6.651, 1.911, 18.941], [8.186, 2.191, 20.228], [6.739, 9.059, 18.954], [0.484, 2.011, 22.808], [7.174, 2.014, 24.339], [5.396, 10.791, 18.684], [8.247, 9.029, 20.406], [9.308, 10.797, 20.182], [3.963, 3.749, 20.235], [1.919, 9.013, 24.339], [2.942, 1.988, 20.431], [6.842, 7.264, 22.529], [1.596, 10.762, 22.523], [1.479, 5.744, 18.726], [4.968, 3.307, 16.156], [1.481, 1.402, 16.591], [9.612, 5.517, 24.285], [9.57, 3.754, 20.092], [9.614, 9.013, 24.28], [8.319, 7.263, 23.912], [4.314, 3.77, 22.334], [9.566, 7.266, 22.324], [7.172, 5.514, 24.342], [3.064, 3.76, 23.918], [8.32, 10.763, 23.909], [5.731, 2.014, 22.818], [9.569, 10.765, 22.324], [3.066, 10.761, 23.915], [0.084, 10.476, 18.553], [6.602, 5.624, 18.969], [5.285, 7.279, 18.571], [4.019, 7.296, 20.263], [3.066, 7.261, 23.918], [5.732, 9.015, 22.817], [4.072, 10.779, 20.239], [7.928, 10.738, 18.621], [0.253, 5.512, 20.646], [1.504, 9.039, 19.198], [9.888, 4.191, 16.6], [8.311, 3.224, 12.537], [9.265, 9.338, 16.993], [0.255, 7.991, 13.398], [3.317, 4.41, 16.3], [2.104, 7.762, 14.216], [4.542, 7.28, 16.629], [2.934, 9.028, 20.636], [9.566, 6.214, 11.752], [7.099, 3.905, 14.768], [9.745, 3.454, 14.75], [2.35, 3.704, 18.708], [1.735, 5.569, 16.707], [6.16, 1.837, 10.236], [9.133, 7.261, 15.3], [9.653, 9.6, 12.859], [5.518, 3.772, 18.932], [5.379, 10.134, 15.788], [2.649, 10.67, 18.679], [2.683, 7.465, 18.607], [4.712, 4.45, 13.194], [6.701, 9.062, 16.815], [1.96, 7.744, 10.996], [6.187, 6.416, 12.428]]}, "run_times": ["melt and quench of 2 cells with the learned potential PET-MAD, 64 runs (168 atoms): 2,185 to 7,542 s each on 4 vCPUs (AMD EPYC, Intel Xeon).", "r²SCAN relaxation, 117 runs (168 atoms): 182 to 1,627 s each on 16 vCPUs (AMD EPYC, Intel Xeon).", "HSE06 single point, 3 runs (168 atoms): 560 to 1,955 s each on 16 vCPUs (AMD EPYC, Intel Xeon)."]}